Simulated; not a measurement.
{"formula": "Ca3PbTe4", "space_group": "Pmmm", "property": "effective masses", "method": {"name": "r²SCAN+rVV10 without spin–orbit coupling or phonons, as the bare bands' conductivity masses, averaged over each edge's carriers at 300 K", "program": "The DFT code and BoltzTraP2 26.3.1", "known_error": "Without spin–orbit coupling, masses in compounds of Tl, Pb, Bi, Po or At can be far off, and in our tests on two lead chalcogenides were about four times the measured ones or more."}, "notes": ["A carrier's mass is the harmonic mean over directions.", "The distance to the next band is the least at one k-point, among the states within 0.1 eV of the edge.", "Spin–orbit coupling on its heavy atoms can change the masses markedly.", "Coordinates of k are in the reciprocal axes of the conventional cell.", "The remaining notes are on the crystal's structure and ground state.", "Without spin–orbit coupling, the gap in r²SCAN+rVV10 of a compound of Pb, Bi or Po can be far wider than the real one, as it is in PbTe and Bi₂Te₃.", "With spin–orbit coupling a gap in r²SCAN+rVV10 is usually too narrow, so it needn't be nearer the real one than the gap without."], "structure": {"cell": {"a": 4.517, "b": 6.392, "c": 9.057}, "sites": [["Ca", "1a", 0, 0, 0], ["Ca", "2t", 0.5, 0.5, 0.2489], ["Pb", "1c", 0, 0, 0.5], ["Te", "1e", 0, 0.5, 0], ["Te", "1g", 0, 0.5, 0.5], ["Te", "2s", 0.5, 0, 0.2445]], "relaxed_in": "r²SCAN+rVV10", "starting_structure": "a calculated one, made by putting other elements into a structure from the Materials Project or the Crystallography Open Database and relaxing it with the learned potential PET-OMat"}, "values": {"electron_mass_mₑ": 0.17, "electron_masses_by_direction_mₑ": {"along b": 0.059, "along a": 2.4, "along c": 11}, "electron_density_of_states_mass_mₑ": 0.89, "effective_density_of_conduction_states_at_300_K_per_cm3": 2.1e+19, "conduction_bottom_at": "zone-boundary point k = (0.5, 0.5, 0)", "distance_to_the_next_conduction_band_eV": 0.39, "hole_mass_mₑ": 0.22, "hole_masses_by_direction_mₑ": {"along b": 0.077, "along c": 2.6, "along a": 2.7}, "hole_density_of_states_mass_mₑ": 0.75, "effective_density_of_valence_states_at_300_K_per_cm3": 1.6e+19, "valence_top_at": "zone-boundary point k = (0.5, 0.5, 0)", "distance_to_the_next_valence_band_eV": 0.56}, "ground_state": {"method": "r²SCAN+rVV10", "program": "dft", "energy_above_hull_meV_per_atom": 12, "magnetic_order": "none"}, "run_times": {"this_property": ["r²SCAN+rVV10 single point with band energies (8 atoms, 36 k-points, bands at 48 k-points): 18 s on 4 vCPUs (Intel Xeon).", "r²SCAN+rVV10 single point with band energies, 5 runs (8 atoms, 36 k-points): from 6 s (bands at 252 k-points) to 26 s (bands at 320 k-points) on 16 vCPUs, summing to 90 s.", "BoltzTraP2, band interpolation and Boltzmann transport (8 atoms, 5 bands, 769 irreducible k-points): 18 s on 4 vCPUs (AMD EPYC).", "Together these used 26 vCPU-minutes."]}}